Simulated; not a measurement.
{"formula": "MgIn2Te4", "space_group": "R-3m", "property": "orbital make-up of the electronic states", "method": {"name": "r²SCAN+rVV10, with Löwdin's projections of the states", "program": "our DFT code", "known_error": "In our tests on 61 crystals, our DFT code and VASP agreed within 0.05 eV on a centre and 1 point on a share nine times in ten, but another choice of orbitals often changes a share by 10 to 60% of itself, and typically moves a centre by 0.1 eV, or by 0.3 for an early metal's d and 0.7 for a metal's p."}, "notes": ["Our DFT code projects the states on free atoms' orbitals, made orthogonal by Löwdin's method, and our own script averages over energy, so counts and shares are approximate.", "A shell's centre is the mean energy of the middle 80% of its filled states, over all its element's atoms, and its marks are the means around their 10% and 90% points. Its count includes its share of the bonds, so a formally empty shell has one too.", "Energies are from the valence-band top, and states are counted down to −17 eV. A shell may have gaps between its marks, so its centre is a mean and needn't be a level. Weight in a distant band can pull a mark far out, and the centre too.", "The shares of the highest filled and the lowest empty state are means over any states that are degenerate with them. Those within 0.3 eV can differ, since a flatter band nearby can outweigh that state.", "The rest of the states lies in shells that aren't named, such as most elements' outer s, or in no orbital, as between the atoms. Most metals' empty p shells aren't projected on, so their neighbours' counts and shares take in part of that weight.", "These states are calculated without spin–orbit coupling, which would split In 5p and Te 5p.", "The remaining notes are on the crystal's structure and ground state.", "Without spin–orbit coupling, a narrow gap in r²SCAN+rVV10 of a compound of Sb, Te, Hg or Tl can be too wide as well as too narrow.", "With spin–orbit coupling a gap in r²SCAN+rVV10 is usually too narrow, so it needn't be nearer the real one than the gap without."], "caution": "The crystal's structure or ground state is in some doubt; see the notes after the results.", "values": {"filled_shells": {"In 5s": {"electrons_per_atom": 1.1, "centre_eV": -6.2, "lower_mark_eV": -11.3, "upper_mark_eV": -3.9}, "In 5p": {"electrons_per_atom": 1.7, "centre_eV": null, "lower_mark_eV": null, "upper_mark_eV": -1.6}, "Te 5s": {"electrons_per_atom": 1.8, "centre_eV": -10.86, "lower_mark_eV": -11.8, "upper_mark_eV": -7.6}, "Te 5p": {"electrons_per_atom": 4.6, "centre_eV": -2.26, "lower_mark_eV": -4.8, "upper_mark_eV": -0.7}}, "shares_within_0.3_eV_of_the_valence_band_top_percent": {"Te 5p": 96, "In 5p": 1, "the rest": 2}, "shares_within_0.3_eV_of_the_conduction_band_bottom_percent": {"In 5s": 42, "Te 5p": 30, "Te 5s": 17, "In 5p": 8, "the rest": 3}, "shares_of_the_highest_filled_state_percent": {"Te 5p": 97, "In 5p": 1, "the rest": 2}, "shares_of_the_lowest_empty_state_percent": {"In 5s": 45, "Te 5p": 23, "Te 5s": 19, "In 5p": 8, "the rest": 4}}, "structure": {"cell": {"a": 4.381, "c": 43.156}, "sites": [["Mg", "3a", 0, 0, 0], ["In", "6c", 0, 0, 0.2365], ["Te", "6c", 0, 0, 0.1275], ["Te", "6c", 0, 0, 0.2993]], "relaxed_in": "r²SCAN+rVV10", "starting_structure": "a guess, made by putting other elements into a known structure and scaling its cell"}, "ground_state": {"method": "r²SCAN+rVV10", "program": "our DFT code", "energy_above_hull_meV_per_atom": 11, "magnetic_order": "none"}, "notes_on_the_results": {"notes": ["Part of In 5p lies far down, among the s bands, which pull its lower mark down to −11.2 eV, and can pull its centre too, which comes out at −4.63 eV, so neither is given as a value.", "The remaining notes are on the crystal's structure and ground state.", "The crystal lies 11 meV per atom above another structure of this formula, one from the Materials Project in space group I-4."]}, "run_times": {"this_property": ["Our DFT code, r²SCAN+rVV10 single point with density of states (7 atoms, 8×8×8 k-mesh, 15×15×15 k-mesh for the density of states): 26 s on 16 vCPUs (AMD EPYC)."]}}